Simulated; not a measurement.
{"formula": "Ca4RhAu", "space_group": "C2/c", "property": "Mössbauer parameters", "of": {"nucleus": "197Au"}, "method": {"name": "r²SCAN", "program": "dft", "known_error": "Those of linear gold(I) were 11 to 38% too small, and those of square-planar gold(III) up to 1.9 mm/s off, most of all where the measured one is near zero."}, "notes": ["Spin–orbit coupling is left out, which can move the gradients at and beside Au. In our tests it moved some heavy elements' by next to nothing, and Bi's in Bi₂Se₃ by over half.", "The line was fitted to shifts from −1.47 to +2.45 mm/s, so one outside that range may be further off."], "structure": {"cell": {"a": 9.286, "b": 13.548, "c": 6.463, "beta": 123.33}, "sites": [["Ca", "8f", 0.121, 0.1735, 0.0916], ["Ca", "8f", 0.2064, 0.4406, 0.2751], ["Rh", "4e", 0, 0.0016, 0.25], ["Au", "4e", 0, 0.6367, 0.25]], "relaxed_in": "r²SCAN", "starting_structure": "a calculated one from the Alexandria database"}, "values": {"sites": {"Au": {"isomer_shift_mm_per_s": null, "quadrupole_splitting_mm_per_s": 1.12, "Vzz_1e21_V_per_m2": 10.4, "asymmetry": 0.35, "Vzz_axis": "at 31° to its shortest bond (to Ca)"}}}, "ground_state": {"method": "r²SCAN", "program": "dft", "energy_above_hull_meV_per_atom": 0, "magnetic_order": "none"}, "notes_on_the_results": {"notes": ["The parameters are for atoms at rest. Velocities are for the γ ray of 77.3 keV. The splitting has the sign of eQVzz, for the ground level's tabulated quadrupole moment Q of +547 mb (Stone, IAEA, INDC(NDS)-0833, 2021).", "At Au the isomer shift comes out as +7.17 mm/s.", "By Löwdin's projections in the DFT code, Au's d orbitals hold 9.70 electrons, and dxy + dx²−y² − (dxz + dyz)/2 − dz² is +0.01, with z along the axis of Vzz. These counts move charge from anions to cations, so they compare only between sites with like neighbours, and to about 0.03 electron. A positive imbalance makes Vzz more positive, but uneven p orbitals, which aren't counted, often outweigh it.", "The isomer shift is against a source in Pt, from the density at the nucleus by a straight line that is fitted to the measured shifts of 12 sites. It misses those by nearly a fifth of their range, so the shift isn't given as a value."]}, "run_times": {"this_property": ["r²SCAN single point with electric field gradients (12 atoms, 588 k-points): 3.5 min on 4 vCPUs (Intel Xeon).", "r²SCAN single point with electric field gradients on a coarser k-mesh as a check (12 atoms, 288 k-points): 2.1 min on 4 vCPUs (Intel Xeon).", "r²SCAN single point (12 atoms, 288 k-points): 23 s on 16 vCPUs (AMD EPYC).", "Together these used 29 vCPU-minutes."]}}